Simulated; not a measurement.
{"formula": "Sc2Pt3AuSi4", "space_group": "P-4m2", "property": "electric field gradients and quadrupole couplings", "method": {"name": "r²SCAN", "program": "dft", "known_error": "These runs use's own PAW data, which differ from the ground state's."}, "notes": ["The gradients are for atoms at rest. Vzz is the tensor's principal value of largest size. A coupling is the size of eQVzz/h, for the isotope's tabulated quadrupole moment Q (Stone, IAEA, INDC(NDS)-0833, 2021). A site's number counts its element's sites in the structure's order.", "Spin–orbit coupling is left out, which can move the gradients at and beside Pt and Au. In our tests it moved some heavy elements' by next to nothing, and Bi's in Bi₂Se₃ by over half."], "caution": "Some of these results are doubtful; see the notes after them.", "structure": {"cell": {"a": 4.075, "c": 10.017}, "sites": [["Sc", "2g", 0, 0.5, 0.2501], ["Pt", "1a", 0, 0, 0], ["Pt", "2g", 0, 0.5, 0.6266], ["Au", "1b", 0.5, 0.5, 0], ["Si", "1c", 0.5, 0.5, 0.5], ["Si", "1d", 0, 0, 0.5], ["Si", "2g", 0, 0.5, 0.8579]], "relaxed_in": "r²SCAN", "starting_structure": "a calculated one from the Alexandria database"}, "values": {"sites": {"Sc": {"Vzz_1e21_V_per_m2": 1.74, "asymmetry": 0.19, "isotope": "45Sc", "quadrupole_coupling_size_MHz": 9.25, "highest_NQR_line_MHz": 1.97}, "Pt1": {"Vzz_1e21_V_per_m2": -11.2, "asymmetry": 0.0}, "Pt2": {"Vzz_1e21_V_per_m2": -2.16, "asymmetry": 0.01}, "Au": {"Vzz_1e21_V_per_m2": -4.26, "asymmetry": 0.0, "Vzz_axis": "along c", "isotope": "197Au", "quadrupole_coupling_size_MHz": 56.4, "highest_NQR_line_MHz": 28.2}, "Si1": {"Vzz_1e21_V_per_m2": -1.59, "asymmetry": 0.0}, "Si2": {"Vzz_1e21_V_per_m2": -1.64, "asymmetry": 0.0}, "Si3": {"Vzz_1e21_V_per_m2": 1.26, "asymmetry": 0.92}}}, "ground_state": {"method": "r²SCAN", "program": "dft", "energy_above_hull_meV_per_atom": 50, "magnetic_order": "none"}, "notes_on_the_results": {"notes": ["By Löwdin's projections in the DFT code, Au's d orbitals hold 9.54 electrons, and dxy + dx²−y² − (dxz + dyz)/2 − dz² is +0.02, with z along the axis of Vzz. These counts move charge from anions to cations, so they compare only between sites with like neighbours, and to about 0.03 electron. A positive imbalance makes Vzz more positive, but uneven p orbitals, which aren't counted, often outweigh it.", "The gradient at Pt1 and Pt2 is what is left of large parts that cancel.", "The gradient at Au is less sure than the known error says. Those of linear gold(I) were 11 to 38% too small, and those of square-planar gold(III) up to 1.9 mm/s off, most of all where the measured one is near zero.", "At Sc, Pt1, Pt2, Si1, Si2 and Si3, a coarser mesh of k-points may change the gradient by up to a quarter, or by 0.04 × 10²¹ V/m² where it is small.", "We haven't compared a gradient at Pt1 and Pt2 with measurement, so the known error doesn't cover it.", "Where the asymmetry is near 1, Vzz's sign and axis say little."]}, "run_times": {"this_property": ["r²SCAN single point with electric field gradients (10 atoms, 2,312 k-points): 2.5 min on 4 vCPUs (Intel Xeon).", "r²SCAN single point with electric field gradients on a coarser k-mesh as a check (10 atoms, 1,152 k-points): 33 s on 4 vCPUs (Intel Xeon).", "r²SCAN single point (10 atoms, 576 k-points): 39 s on 4 vCPUs (AMD EPYC).", "Together these used 15 vCPU-minutes."]}}